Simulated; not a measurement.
{"material": "amorphous SiO₂/largely crystalline HfO₂ with an oxide layer of Eu, at 3.6×10¹⁴ cations/cm²", "family": "thinner and thicker dipole layers between amorphous silica and largely crystalline hafnia", "design": {"dopant": "Eu", "codopant": null, "share": 50, "cations": 4}, "added_cations_1e14_per_cm2": {"Eu": 3.63}, "method": "Learned potentials made this structure. NEP89 quenched the two films, and PET-MAD relaxed them, and then, with every mass set to 25 u, melted the middle of the stack at 5000 K, held it at 3200 K for 4.5 ps, cooled it to 1400 K in 9 ps and then to 100 K, and relaxed it. r²SCAN in VASP at 420 eV (PAW, Γ point, dipole correction) then relaxed it for up to 12 steps, towards 0.12 eV/Å. Atoms tagged 0 stayed where the potentials put them, and those tagged 2 moved as one body. A threshold shift is the vacuum step of a blank, which is the same stack with a layer of HfO₂, less this stack's. The learned potential is poor for open 4f shells, so it melted Y in place of Eu, and only the DFT relaxation tells the two apart. There Eu is trivalent, with its 4f electrons held in the core, so their levels are left out of the gap. Our DFT code has no PAW file of Eu, Gd or Yb with 4f in the core, so VASP calculated these cells. The undoped ones are our DFT code's. The blank's layer has as many cations as this one. What HSE06 adds to the blank is taken from a blank with eight. No cell was tested for whether bonds still join the silica to the hafnia.", "check_against_measurements": "At this dose the method failed its check. With La, Al and Y, mean shifts from the blank were 0.165 V off, where predicting no shift gives 0.166, though the three came out in the measured order. From the stack with no layer, which wasn't the check's zero, they were 0.05 V off. The measured values were interpolated or scaled from other doses, and the other elements and quantities are unchecked at this one. No measured shift was compared for Eu.", "limits": "There is no silicon channel, gate metal or fixed charge, and the layer was put at the interface by hand. The potentials have no explicit long-range electrostatics. PET-MAD's energies favour large dipoles more than r²SCAN's do, so it probably exaggerates differences between layers. The slab's free faces can set its gap. The melt's height is fixed by an assumed volume for each oxide, which the added thickness mostly repeats.", "note": "This is one small glass. Its step scatters from glass to glass by 0.6 to 1.2 V, depending on the layer, so only the mean of many is a prediction. A state's shares are of its weight inside VASP's PAW spheres, and another division would give other shares.", "zero_of_the_shifts": "The blank only adds HfO₂ to HfO₂, which should shift nothing, yet its vacuum step lies 0.21 ± 0.05 V from that of the stack with no layer, for an unknown cause. So the zero of these shifts is unsure by about that much, and those from the blank were mostly more negative than the measured ones.", "threshold_shift_of_all_cells_V": {"mean": -0.26, "standard_error": 0.078, "cells": 127, "mean_from_the_stack_with_no_layer": -0.049}, "r2SCAN": {"vacuum_step_hafnia_less_silica_eV": -0.178, "slab_gap_eV": 3.867, "highest_filled_state_shares": {"O": 0.94, "Si": 0.0, "Hf": 0.05, "Eu": 0.0}, "lowest_empty_state_shares": {"O": 0.46, "Si": 0.41, "Hf": 0.01, "Eu": 0.13}, "threshold_shift_V": -0.742, "largest_force_left_eV_per_angstrom": 0.595, "dopants": {"Eu": {"effective_coordination_number": 4.86, "oxygen_bond_angstrom": 2.268, "share_of_its_oxygens_on_Si": 0.35, "share_of_its_oxygens_on_Hf": 0.75}}, "Si_O_Si_bridges": 43, "oxygens_on_one_Si": 10, "O_O_bonds": 0}, "structure_from_the_learned_potentials": {"cell_angstrom": [10.5, 10.5, 28.0], "elements": "O Si O Si O O O O O O Si O Si O O O O Si O Si O O O Si O O Si O O O O Si Si Si O O Si O Si O O O O O O O Si Si Si O Si O Si Si O Si O O O O Si O Si Si O O O O O O Si O O Hf O O Hf Hf Hf Hf O Hf O O Hf O Hf Hf Hf Hf O Hf O O O Hf O O Hf Hf O O O O O O O O O O O Hf Hf O O O O O Hf O Hf Hf O Hf Hf O O O Hf O O O O O O O Hf O O O O O O O Eu O Eu O O O O O Eu Eu", "tags": "0111001110100100101001000110011000001110001100011101000001111011111110112112122221121222211112211221122221221212112122212112111222211211111212111111111111", "positions_angstrom": [[3.092, 1.121, 7.63], [0.394, 8.857, 11.356], [5.441, 5.727, 9.615], [6.133, 8.807, 10.926], [2.183, 6.984, 5.838], [3.866, 6.94, 7.879], [1.594, 2.135, 9.678], [10.369, 7.665, 10.377], [10.262, 10.25, 10.672], [9.058, 6.115, 8.548], [3.12, 9.892, 10.698], [5.565, 9.463, 7.471], [1.804, 0.98, 8.595], [0.495, 5.067, 9.99], [3.583, 2.873, 5.816], [0.832, 9.074, 6.477], [9.455, 2.45, 10.387], [8.568, 6.41, 7.037], [2.293, 10.097, 9.319], [7.041, 9.083, 8.033], [3.903, 4.361, 8.113], [0.082, 8.777, 12.916], [1.005, 6.893, 8.15], [4.42, 4.039, 6.598], [9.868, 6.897, 6.148], [6.569, 7.269, 11.329], [7.105, 1.008, 12.048], [9.535, 0.22, 5.469], [8.294, 2.97, 8.098], [8.856, 4.33, 14.165], [4.542, 9.097, 10.649], [8.001, 0.454, 6.002], [0.483, 0.132, 6.204], [3.167, 1.306, 6.024], [6.786, 10.088, 5.264], [8.024, 4.979, 6.415], [1.755, 5.094, 11.037], [5.502, 5.211, 12.375], [4.762, 5.836, 13.924], [7.524, 7.674, 7.279], [7.779, 2.079, 5.823], [0.487, 0.898, 7.65], [7.035, 9.031, 9.61], [8.528, 5.617, 16.474], [7.997, 10.326, 7.531], [5.934, 3.531, 6.805], [3.774, 6.914, 6.235], [8.008, 2.968, 9.824], [2.093, 2.098, 11.221], [2.058, 8.98, 11.506], [7.532, 3.424, 6.747], [3.189, 5.621, 14.076], [3.947, 5.738, 8.986], [5.308, 9.598, 5.874], [4.627, 8.132, 5.523], [0.841, 7.464, 6.626], [4.285, 0.281, 5.457], [7.0, 1.859, 10.574], [8.712, 0.996, 12.4], [0.812, 1.573, 12.146], [9.91, 1.189, 11.342], [4.343, 5.45, 5.77], [10.463, 6.448, 9.307], [6.261, 5.698, 10.977], [7.42, 4.43, 10.702], [2.354, 3.65, 11.551], [3.245, 0.941, 11.329], [2.946, 5.837, 10.216], [6.454, 1.814, 13.276], [1.712, 0.873, 5.392], [9.482, 5.41, 15.167], [5.771, 4.935, 14.896], [3.756, 3.064, 20.73], [4.227, 8.904, 14.962], [0.192, 3.478, 17.764], [8.957, 8.31, 22.684], [1.278, 6.599, 14.076], [10.253, 3.059, 22.312], [2.342, 8.311, 21.211], [5.005, 3.059, 22.314], [6.477, 10.059, 20.922], [6.257, 8.845, 17.487], [10.258, 8.709, 17.864], [9.006, 6.558, 20.726], [9.026, 10.1, 18.606], [8.956, 1.312, 22.684], [10.253, 6.558, 22.312], [10.255, 10.058, 22.313], [7.59, 1.309, 21.208], [1.618, 4.807, 17.215], [6.115, 6.777, 17.308], [3.972, 3.177, 18.584], [2.699, 3.05, 16.986], [9.005, 10.058, 20.727], [3.708, 8.312, 22.688], [6.59, 4.694, 17.148], [5.185, 4.886, 18.701], [3.707, 4.816, 22.688], [2.341, 4.812, 21.212], [4.257, 6.708, 18.572], [4.055, 8.585, 16.971], [0.898, 4.809, 22.734], [3.707, 1.312, 22.687], [8.957, 4.811, 22.685], [1.228, 6.561, 20.923], [0.649, 5.037, 15.37], [9.007, 3.06, 20.726], [6.15, 8.308, 22.732], [3.33, 10.362, 14.1], [6.479, 3.059, 20.923], [7.844, 10.147, 17.037], [5.005, 10.058, 22.313], [1.284, 1.555, 17.284], [2.544, 8.182, 19.092], [6.149, 1.309, 22.735], [5.026, 7.417, 13.892], [1.228, 3.06, 20.925], [1.228, 10.061, 20.924], [7.592, 4.809, 21.209], [7.783, 1.319, 19.135], [2.34, 1.311, 21.213], [1.606, 8.084, 17.288], [2.837, 1.4, 19.055], [7.59, 8.31, 21.209], [3.687, 9.99, 18.631], [5.327, 0.293, 17.911], [5.13, 8.447, 19.16], [3.756, 10.06, 20.729], [5.004, 6.558, 22.312], [6.477, 6.559, 20.922], [3.757, 6.562, 20.728], [2.955, 6.352, 17.021], [5.912, 9.697, 15.53], [0.899, 8.31, 22.736], [10.278, 1.166, 18.549], [2.064, 10.148, 17.327], [8.933, 2.89, 18.54], [7.896, 4.702, 18.926], [0.555, 6.365, 17.874], [0.899, 1.309, 22.736], [5.37, 3.013, 17.102], [6.149, 4.808, 22.734], [2.632, 4.7, 19.068], [0.594, 1.178, 15.544], [6.49, 1.258, 16.337], [6.584, 9.978, 11.949], [9.04, 6.687, 18.409], [7.876, 2.987, 16.828], [1.896, 8.235, 15.16], [1.256, 6.008, 12.226], [9.814, 6.819, 14.463], [7.78, 8.419, 19.017], [1.24, 10.277, 14.128], [7.028, 3.87, 13.402]]}, "structure_after_r2SCAN": {"cell_angstrom": [10.5, 10.5, 28.0], "elements": "O Si O Si O O O O O O Si O Si O O O O Si O Si O O O Si O O Si O O O O Si Si Si O O Si O Si O O O O O O O Si Si Si O Si O Si Si O Si O O O O Si O Si Si O O O O O O Si O O Hf O O Hf Hf Hf Hf O Hf O O Hf O Hf Hf Hf Hf O Hf O O O Hf O O Hf Hf O O O O O O O O O O O Hf Hf O O O O O Hf O Hf Hf O Hf Hf O O O Hf O O O O O O O Hf O O O O O O O Eu O Eu O O O O O Eu Eu", "tags": "0111001110100100101001000110011000001110001100011101000001111011111110112112122221121222211112211221122221221212112122212112111222211211111212111111111111", "positions_angstrom": [[3.092, 1.121, 7.63], [0.188, 9.048, 11.264], [5.454, 5.697, 9.581], [6.084, 8.77, 10.94], [2.183, 6.984, 5.838], [3.866, 6.94, 7.879], [1.657, 2.188, 9.63], [10.296, 7.796, 10.301], [10.203, 10.424, 10.425], [9.058, 6.115, 8.548], [3.059, 9.933, 10.798], [5.565, 9.463, 7.471], [1.804, 0.98, 8.595], [0.487, 5.236, 10.18], [3.583, 2.873, 5.816], [0.832, 9.074, 6.477], [9.484, 2.56, 10.354], [8.568, 6.41, 7.037], [2.312, 10.117, 9.355], [7.041, 9.083, 8.033], [3.903, 4.361, 8.113], [-0.389, 9.167, 12.719], [1.005, 6.893, 8.15], [4.42, 4.039, 6.598], [9.868, 6.897, 6.148], [6.523, 7.228, 11.324], [7.137, 0.943, 12.068], [9.535, 0.22, 5.469], [8.294, 2.97, 8.098], [9.328, 4.346, 13.744], [4.472, 9.084, 10.783], [8.001, 0.454, 6.002], [0.483, 0.132, 6.204], [3.167, 1.306, 6.024], [6.786, 10.088, 5.264], [8.024, 4.979, 6.415], [1.821, 5.197, 11.126], [5.742, 4.956, 12.268], [5.054, 5.349, 13.816], [7.524, 7.674, 7.279], [7.779, 2.079, 5.823], [0.487, 0.898, 7.65], [6.948, 8.994, 9.598], [8.82, 5.254, 16.195], [7.997, 10.326, 7.531], [5.934, 3.531, 6.805], [3.774, 6.914, 6.235], [8.032, 2.997, 9.794], [2.115, 2.159, 11.195], [1.854, 9.146, 11.574], [7.532, 3.424, 6.747], [3.598, 4.733, 13.993], [3.947, 5.738, 8.986], [5.308, 9.598, 5.874], [4.627, 8.132, 5.523], [0.841, 7.464, 6.626], [4.285, 0.281, 5.457], [7.014, 1.94, 10.66], [8.743, 1.13, 12.356], [0.826, 1.635, 12.066], [9.939, 1.284, 11.276], [4.343, 5.45, 5.77], [10.448, 6.511, 9.331], [6.34, 5.654, 10.898], [7.542, 4.479, 10.534], [2.374, 3.707, 11.52], [3.264, 1.0, 11.332], [2.958, 5.893, 10.2], [6.539, 1.631, 13.401], [1.712, 0.873, 5.392], [9.908, 5.172, 14.991], [6.235, 4.647, 14.73], [4.04, 2.742, 20.489], [4.402, 8.608, 14.764], [0.443, 3.157, 17.714], [9.24, 7.989, 22.444], [2.026, 6.004, 14.334], [10.537, 2.738, 22.072], [2.626, 7.99, 20.971], [5.289, 2.738, 22.073], [6.76, 9.738, 20.681], [6.497, 8.541, 17.22], [10.459, 8.444, 17.539], [9.289, 6.237, 20.486], [9.23, 9.798, 18.36], [9.24, 0.991, 22.443], [10.537, 6.237, 22.071], [10.538, 9.737, 22.072], [7.874, 0.988, 20.968], [1.813, 4.464, 17.194], [6.41, 6.473, 17.059], [4.26, 2.866, 18.357], [2.941, 2.766, 16.841], [9.289, 9.737, 20.486], [3.991, 7.991, 22.447], [6.856, 4.362, 16.908], [5.408, 4.605, 18.392], [3.99, 4.495, 22.448], [2.624, 4.491, 20.972], [4.488, 6.415, 18.285], [4.303, 8.232, 16.775], [1.181, 4.488, 22.494], [3.99, 0.991, 22.446], [9.24, 4.49, 22.444], [1.512, 6.24, 20.683], [0.952, 4.491, 15.3], [9.291, 2.738, 20.485], [6.434, 7.987, 22.492], [3.496, 10.011, 13.843], [6.762, 2.738, 20.683], [8.074, 9.831, 16.773], [5.288, 9.737, 22.073], [1.552, 1.252, 17.132], [2.784, 7.857, 18.842], [6.433, 0.988, 22.494], [4.907, 6.951, 13.778], [1.511, 2.738, 20.684], [1.512, 9.74, 20.684], [7.875, 4.488, 20.968], [8.02, 0.983, 18.906], [2.624, 0.99, 20.972], [1.791, 7.793, 17.1], [3.115, 1.074, 18.826], [7.874, 7.989, 20.969], [3.953, 9.664, 18.398], [5.539, -0.048, 17.583], [5.37, 8.11, 18.909], [4.04, 9.739, 20.488], [5.288, 6.237, 22.072], [6.761, 6.238, 20.681], [4.04, 6.241, 20.488], [3.103, 6.014, 16.649], [6.158, 9.281, 15.246], [1.182, 7.988, 22.496], [10.492, 0.831, 18.292], [2.319, 9.835, 17.086], [9.141, 2.553, 18.313], [8.109, 4.353, 18.685], [0.81, 6.082, 17.762], [1.182, 0.988, 22.496], [5.639, 2.694, 16.891], [6.433, 4.487, 22.494], [2.952, 4.442, 18.873], [0.807, 0.948, 15.417], [6.725, 0.949, 15.916], [6.644, 9.927, 11.917], [9.215, 6.387, 18.161], [8.15, 2.682, 16.567], [2.263, 7.911, 14.997], [1.627, 6.102, 12.407], [10.552, 6.629, 14.646], [7.991, 8.163, 18.793], [1.307, 9.862, 14.063], [7.493, 3.644, 13.13]]}, "run_times": ["melt and quench of 2 cells with the learned potential PET-MAD, 64 runs (154 atoms): 1,886 to 5,614 s each on 4 vCPUs (AMD EPYC, Intel Xeon).", "r²SCAN relaxation in VASP, 127 runs (154 atoms): 874 to 3,984 s each on 16 vCPUs (AMD EPYC, Intel Xeon).", "HSE06 single point in VASP, 4 runs (154 atoms): 1,485 to 1,872 s each on 16 vCPUs (AMD EPYC, Intel Xeon)."]}